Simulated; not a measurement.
{"formula": "La6GaAl2", "space_group": "Immm", "property": "optical response and colour of a metal", "method": {"name": "r²SCAN", "program": "dft", "known_error": "In our tests on 21 metals, its reflectance near 633 nm missed the measured one by 4 percentage points in the median, but by 19 to 28 in copper, TiN and AuAl₂, and in an earlier test by 38 in VN."}, "notes": ["The spectrum is that of independent particles, without local fields or spin–orbit coupling. The free electrons' damping isn't calculated, but taken as 0.1 eV. The transitions between bands are smeared by 0.1 eV, and their lifetimes, which would smooth peaks and dips, are left out.", "A reflectance is a flat surface's at normal incidence, and the colour is that of its mirror reflection in daylight. They and ε are means over polarisations. The film is free-standing and has that mean ε, and the sunlight is AM1.5G. The sphere is far smaller than the wavelength, and a value for a range is a mean over photon energy.", "r²SCAN misplaces the f levels of La, so the transitions from or to them are unreliable.", "The lowest plasmon is taken as the first energy at which ε₁ rises through zero with an ε₂ under 2, or under 5 if that zero is sharp. The strongest peak of energy loss can lie far higher. Over 8 eV ε₁ often grazes zero, so the plasmon can be many eV wide, and another zero could have counted. Its energy hasn't been tested against measurement."], "structure": {"cell": {"a": 10.362, "b": 10.339, "c": 10.774}, "sites": [["La", "8l", 0, 0.2828, 0.3288], ["La", "8m", 0.196, 0, 0.2541], ["La", "8n", 0.1728, 0.2622, 0], ["Ga", "2a", 0, 0, 0], ["Ga", "2c", 0.5, 0.5, 0], ["Al", "4e", 0.3649, 0, 0], ["Al", "4j", 0.5, 0, 0.3782]], "relaxed_in": "r²SCAN", "starting_structure": "a calculated one from the Alexandria database"}, "values": {"unscreened_plasma_energy_of_free_electrons_eV": 1.64, "least_unscreened_plasma_energy_over_polarisations_eV": 1.44, "polarisation_of_plasmon_and_onset": "along a", "lowest_plasmon_eV": 11.63, "interband_onset_eV": null, "reflectance_percent": {"450 nm": 60, "550 nm": 63, "633 nm": 62, "650 nm": 62}, "permittivity_at_633_nm": {"ε1": -7.3, "ε2": 23}, "interband_ε2": {"0.5 eV": 80, "0.75 eV": 51, "1 eV": 41, "1.25 eV": 37, "1.5 eV": 29, "2 eV": 22, "3 eV": 8.9, "5 eV": 4.8}, "plasmonic_quality_−ε1/ε2_at_633_nm": 0.32, "colour_CIELAB": {"L*": 83, "a*": -1, "b*": 3, "C*": 3}, "sunlight_absorbed_by_an_opaque_piece_percent": 37, "daylight_through_a_10_nm_film_percent": 23, "width_of_hyperbolic_range_eV": 0.0, "absorption_of_a_small_sphere_in_water_um2_per_um3": {"400 to 700 nm": 19, "700 to 1350 nm": 4.5}, "mean_interband_ε2_from_800_to_2500_nm": 44}, "ground_state": {"method": "r²SCAN", "program": "dft", "energy_above_hull_meV_per_atom": 85, "magnetic_order": "none"}, "notes_on_the_results": {"notes": ["The free electrons' plasma energy is 1.64 eV (1.8 along a, 1.4 along b and 1.7 along c). The plasmon is given for light polarised along a, where the crystal conducts best. With the transitions between bands, the lowest plasmon lies at 11.63 eV, where that polarisation's ε₁ rises through zero and ε₂, with the free electrons' part, is 0.31.", "For light polarised along a, the ε₂ of the transitions between bands is already over 1 at 0.3 eV, the lowest energy that is looked at, so no onset is given. A clear window, in which it stays under 1 just above the plasmon, is looked for only where the plasmon lies under 5 eV.", "At 633 nm, depending on the polarisation, it reflects 63% along a, 63% along b and 61% along c, a contrast of 3 points by the unrounded values.", "The absorption of a small sphere of it in water has no strong, clear peak between 0.5 and 5 eV, but rises to 100 μm² per μm³ by 5 eV. The sphere's plasmon needs ε₁ near −3.5 and a small ε₂.", "From 0.3 eV, the lowest energy that is looked at, to 1.26 eV, ε₁ is negative for one polarisation and positive for another. But to count as hyperbolic it has to be larger in size than ε₂ in both, and no such range is 0.05 eV wide. Within that stretch it comes nearest at 0.54 eV, where ε is −17 + 76i along a, 17 + 65i along b and −20 + 80i along c."]}, "run_times": {"this_property": ["r²SCAN single point with independent-particle optics (18 atoms, 108 k-points, 384 bands, k·p interpolation between the k-points): 99 s on 16 vCPUs (AMD EPYC)."]}}